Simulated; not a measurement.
{"formula": "Hf3Cu4Ge2", "space_group": "P-62m", "property": "phonon spectrum", "method": {"name": "harmonic phonons by finite displacements in r²SCAN", "program": "The DFT code for the forces and phonopy 4.13 for the interpolation, with our own scripts for the force constants and sums", "known_error": "In our tests on crystals that r²SCAN makes metals without moments, the entropy at 298 K was typically 2% from the measured one and at worst 13% too low (13 crystals), the highest optical frequency at Γ, without any longitudinal shift, typically 4% and at worst 14% (14), and the zone's boundary wasn't tested."}, "notes": ["The force constants are from frozen waves at 6 distinct wavevectors, on a superlattice that is at least 12 Å across.", "The electrons are smeared by 0.15 eV, which weakens any anomaly that comes from the Fermi surface.", "The sums over the modes are given whether or not the crystal survives to each temperature, and leave out anharmonicity, thermal expansion and the electrons' part.", "The k-points can move a metal's low modes far: in our tests a denser mesh raised one by half in one metal, and made a large imaginary one real in another.", "An instability that the Fermi surface causes between the calculated wavevectors could be missed, as could a weak one to a uniform strain.", "The Debye temperature is that of a Debye spectrum with the same mean frequency, and can lie far from the usual one, which rests on the sound waves.", "The dispersion's lines are in the reciprocal axes of the conventional cell, and run from Γ up to the wave that doubles the primitive cell. A point with * is interpolated, which is least sure for the lowest branches, and can make a real mode imaginary.", "The values leave out spin–orbit coupling."], "structure": {"cell": {"a": 6.338, "c": 3.981}, "sites": [["Hf", "3f", 0.4102, 0, 0], ["Cu", "1a", 0, 0, 0], ["Cu", "3g", 0.7607, 0, 0.5], ["Ge", "2d", "1/3", "2/3", 0.5]], "relaxed_in": "r²SCAN", "starting_structure": "a calculated one from the Materials Project"}, "values": {"has_imaginary_modes": false, "highest_frequency_cm-1": 264, "optical_frequencies_at_gamma_cm-1": [89, 105, 105, 109, 124, 124, 136, 136, 139, 139, 150, 150, 152, 164, 207, 210, 210, 218, 230, 230, 241, 241, 241, 250], "frequencies_at_zone_boundary_cm-1": {"M": [53, 73, 75, 83, 87, 109, 110, 116, 121, 134, 135, 138, 139, 141, 148, 158, 170, 185, 213, 214, 228, 229, 234, 236, 240, 242, 243], "L": [67, 83, 84, 93, 108, 109, 114, 117, 123, 130, 142, 142, 146, 148, 153, 161, 168, 183, 219, 220, 224, 228, 229, 241, 244, 248, 261], "A": [86, 86, 95, 95, 99, 114, 129, 129, 129, 129, 137, 138, 138, 154, 154, 156, 158, 162, 220, 220, 226, 226, 234, 248, 248, 250, 253]}, "dispersion_cm-1": {"(ζ, 0, 0)": {"ζ = 0": [0, 0, 0, 89, 105, 105, 109, 124, 124, 136, 136, 139, 139, 150, 150, 152, 164, 207, 210, 210, 218, 230, 230, 241, 241, 241, 250], "ζ = 1/4*": [37, 46, 64, 87, 89, 99, 118, 118, 122, 135, 137, 137, 140, 146, 150, 154, 168, 195, 211, 212, 222, 231, 236, 237, 239, 240, 247], "ζ = 1/2": [53, 73, 75, 83, 87, 109, 110, 116, 121, 134, 135, 138, 139, 141, 148, 158, 170, 185, 213, 214, 228, 229, 234, 236, 240, 242, 243]}, "(ζ, ζ, 0)": {"ζ = 0": [0, 0, 0, 89, 105, 105, 109, 124, 124, 136, 136, 139, 139, 150, 150, 152, 164, 207, 210, 210, 218, 230, 230, 241, 241, 241, 250], "ζ = 1/3*": [64, 64, 77, 87, 96, 96, 119, 123, 123, 126, 136, 136, 139, 142, 142, 169, 169, 178, 214, 214, 227, 235, 235, 235, 235, 242, 244], "ζ = 1/2": [53, 73, 75, 83, 87, 109, 110, 116, 121, 134, 135, 138, 139, 141, 148, 158, 170, 185, 213, 214, 228, 229, 234, 236, 240, 242, 243]}, "(0, 0, ζ)": {"ζ = 0": [0, 0, 0, 89, 105, 105, 109, 124, 124, 136, 136, 139, 139, 150, 150, 152, 164, 207, 210, 210, 218, 230, 230, 241, 241, 241, 250], "ζ = 1/4": [62, 62, 89, 106, 106, 107, 111, 111, 119, 133, 136, 136, 140, 140, 154, 154, 157, 190, 214, 214, 228, 228, 236, 237, 244, 244, 249], "ζ = 1/2": [86, 86, 95, 95, 99, 114, 129, 129, 129, 129, 137, 138, 138, 154, 154, 156, 158, 162, 220, 220, 226, 226, 234, 248, 248, 250, 253]}}, "density_of_states": {"bin_width_cm-1": 20, "percent_of_modes": [0, 0, 2, 5, 10, 11, 15, 15, 7, 2, 8, 15, 10, 1]}, "mean_frequency_cm-1": 160, "mean_frequency_by_element_cm-1": {"Hf": 117, "Cu": 169, "Ge": 206}, "debye_temperature_of_the_mean_frequency_K": 307, "widest_gap_cm-1": 0, "zero_point_energy_meV_per_atom": 29.7, "vibrational_free_energy_meV_per_atom": {"50 K": 29, "100 K": 26, "200 K": 6, "298 K": -24, "600 K": -160, "1000 K": -400}, "vibrational_entropy_J_per_K_mol_atoms": {"50 K": 3.1, "100 K": 11.3, "200 K": 24.9, "298 K": 34.1, "600 K": 51.0, "1000 K": 63.6}, "isochoric_heat_capacity_J_per_K_mol_atoms": {"50 K": 7.2, "100 K": 16.3, "200 K": 22.1, "298 K": 23.6, "600 K": 24.6, "1000 K": 24.8}, "isochoric_specific_heat_at_298_K_J_per_g_K": 0.227, "mean_on_site_force_constant_N_per_m": {"Hf": 163, "Cu": 116, "Ge": 194}, "rms_displacement_along_one_axis_at_298_K_Å": {"Hf": 0.067, "Cu": 0.079, "Ge": 0.065}, "rms_displacement_along_one_axis_at_0_K_Å": {"Hf": 0.03, "Cu": 0.042, "Ge": 0.036}, "rms_displacement_by_axis_at_298_K_Å": {"Hf": {"c": 0.066, "perpendicular to c": 0.068}, "Cu": {"c": 0.083, "perpendicular to c": 0.076}, "Ge": {"c": 0.061, "perpendicular to c": 0.067}}}, "ground_state": {"method": "r²SCAN", "program": "dft", "energy_above_hull_meV_per_atom": 0, "magnetic_order": "none"}, "notes_on_the_results": {"notes": ["The zone's boundary is listed only where a wave doubles the cell. The softest mode there has 77% of its kinetic energy on Hf and 14% on Cu, and moves the atoms mostly perpendicular to c. Hf moves furthest.", "The spectrum has no gap wider than 6 cm⁻¹."]}, "run_times": {"this_property": ["r²SCAN single point (9 atoms, 1,024 k-points): 45 s on 4 vCPUs (AMD EPYC).", "r²SCAN single point, 39 runs: from 41 s (9 atoms, 1,024 k-points) to 6.1 min (36 atoms, 256 k-points) on 16 vCPUs (AMD EPYC), summing to 1.7 h.", "phonopy, phonon spectrum and thermal properties from given force constants (9 atoms): 2 s on 4 vCPUs (AMD EPYC).", "phonopy, phonon density of states from given force constants (9 atoms): 2 s on 4 vCPUs (AMD EPYC).", "phonopy, phonon dispersion from given force constants (9 atoms): 2 s on 4 vCPUs (AMD EPYC).", "Together these used 28 vCPU-hours."]}}